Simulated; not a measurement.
{"formula": "TaV2Co5", "space_group": "I4/mmm", "property": "magnetic ground state among collinear orders", "method": {"name": "r²SCAN", "program": "dft", "known_error": "On metals of V to Ni other than oxides and halides in our tests, it told rightly whether a magnet has a net moment or is an antiferromagnet in 82 of 96, made strong magnets' net moments 14% too large on average, and gave moments to 13 of 22 that have no magnetic order. Its competing phases and elements may have used any of our builds. Put on one zero, their energies agreed within 0.13 meV per atom in nine of ten, but about one magnetic run in fifty ended in another state."}, "notes": ["The moments are spins alone, and a site's is that within a sphere whose radius is about 0.4 of its atom's shortest bond.", "A label such as Co1 counts that element's sites, in the structure's order.", "The values with spin–orbit coupling rest on a further run, with no atom moved and the spins started along c. All the others leave it out.", "The polarisation is averaged over about 0.1 eV.", "Moments that are too large can reverse the polarisation's sign, as they do in iron.", "r²SCAN puts the magnetic metals Cr, Fe and Co too low in energy beside many of their compounds, so one that has been made can seem unstable, most of all where that element is among its competing phases.", "In our tests r²SCAN made most magnetic metals' net moments too large, a few by over half. A weak moment can be several times too large, and even a large one may not be real."], "caution": "Some of these results are doubtful; see the notes after them.", "structure": {"cell": {"a": 4.088, "c": 11.79}, "sites": [["Ta", "2a", 0, 0, 0], ["V", "4e", 0, 0, 0.2577], ["Co", "2b", 0, 0, 0.5], ["Co", "8g", 0, 0.5, 0.129]], "relaxed_in": "r²SCAN", "starting_structure": "a calculated one from the Alexandria database"}, "values": {"magnetic_order": "ferromagnetic", "kind_of_order_is_decided_in_this_method": true, "net_moment_μB_per_formula_unit": 8.14, "magnetisation_T": 0.96, "site_moments_μB": {"Ta": -0.15, "V": 0.55, "Co1": 1.92, "Co2": 1.44}, "spin_polarisation_at_fermi_level_percent": 69, "with_spin_orbit": {"sizes_of_spin_moments_μB": {"V": 0.55, "Co": {"from": 1.44, "to": 1.92}}, "net_spin_moment_μB_per_formula_unit": 8.15}, "without_it_on_the_same_k_points": {"sizes_of_spin_moments_μB": {"V": 0.55, "Co": {"from": 1.44, "to": 1.92}}, "net_spin_moment_μB_per_formula_unit": 8.16}, "list_of_orders": [{"order": "parallel spins", "energy_meV_per_magnetic_atom": 0}, {"order": "spins opposed in none of the Co1–Co2 pairs at 2.58 Å and all of the Co2–Co2 pairs at 2.83 Å", "energy_meV_per_magnetic_atom": 20}, {"order": "spins opposed in 1/4 of the Co1–Co2 pairs at 2.58 Å and all of the Co2–Co2 pairs at 2.83 Å", "energy_meV_per_magnetic_atom": 30}, {"order": "spins opposed in all of the Co1–Co2 pairs at 2.58 Å and all of the Co2–Co2 pairs at 2.83 Å", "energy_meV_per_magnetic_atom": 56}]}, "ground_state": {"method": "r²SCAN", "program": "dft", "energy_above_hull_meV_per_atom": 54}, "notes_on_the_results": {"notes": ["By their coarse meshes of k-points, the list's energies can be several meV off.", "The crystal's relaxation moved far from the starting structure.", "This is the lowest state found from 17 collinear starts. The list's distances and energies, per V or Co atom, are from rougher runs with fewer k-points, on one structure close to the final one. With the two compared states relaxed and with the full k-points, the best other state lies 22 meV per V or Co atom higher. The list leaves out further states, from +38 up."]}}